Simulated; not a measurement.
{"title": "On bare monoclinic ZrO₂(-111), one Zr atom takes 1 OiPr", "sort": "removal by an acid", "process": "A model of a step in thermal atomic layer etching. Materials and reagents are varied systematically, so this pair needn't be a known or workable etch.", "surface": "bare monoclinic ZrO₂(-111). The reacting atom is one of the top Zr atoms, chosen for its low coordination. It starts with 6 O as neighbours.", "notation": "Each energy is that of its equation's right side less the left, so it's negative where energy is released. What isn't in square brackets is a gas. OiPr is isopropoxide.", "series": [{"series": "On oxides, a metal atom takes 1 OiPr", "what_changes": "the surface", "here": "bare monoclinic ZrO₂(-111)"}, {"series": "On bare monoclinic ZrO₂(-111), one Zr atom takes 1 of an anionic ligand", "what_changes": "the ligand", "here": "OiPr"}, {"series": "On bare monoclinic ZrO₂(-111), one Zr atom takes one OiPr after another", "what_changes": "their number", "here": 1}], "method": {"slab": "The slab was cut from the bulk crystal, with 3 trilayers, of which the lowest is held. Its back is bare and relaxed. For this record DFT relaxed all but the 36 held atoms of the slab's 108 (Zr₃₆O₇₂), in a periodic cell of 11.97 by 12.18 Å at 114° (1.33 nm²) that is 27.5 Å high.", "dft": "Plane-wave PAW DFT in our DFT code, with a cutoff of 570 eV (around which the plane waves fade out), the Γ point alone, Gaussian smearing of 0.02 eV and a dipole correction. Each gas is one molecule in a box, at the same cutoff. Structures were converged on r²SCAN+rVV10's own forces, to 0.03 eV/Å unless a doubt says otherwise, by our optimiser, in which a learned potential only chooses the next point. Each energy is then a single point with a search for lower electronic states, magnetic ones included. The values in HSE06-D3(BJ), rev-vdW-DF2, RPBE and ωB97M-V are such single points on r²SCAN+rVV10's structures, and not those methods' own minima or saddles. RPBE has no dispersion term, so can put a state that dispersion binds, as it does a large adsorbed molecule, far too high.", "search": "Each changed surface was searched with the potential PET-MAD-S 1.6, learned from r²SCAN without spin, with D3(BJ) added, in 432 relaxations from random starts, short hot dynamics, ligands placed anew, hops of anions and hops of protons. Only forms in which every ligand is whole and bonded to the reacting atom, and no other metal atom has moved by over 1.6 Å, were counted. Those counts include a deeper search, from new starts and with more moves of anions, for the surface with 1 OiPr on its Zr atom and 1 H on its O atoms. Molecules' shapes and spins were searched with the learned potential OrbMol-v2. DFT relaxed the lowest one or few of each, and its own lowest is given. A lower form may exist."}, "known_errors": ["This sort missed our check against whether acetylacetone etches oxide powders continuously, a little or not at all, which tests only an order. Over 9 cases, the energy of an atom's whole removal from one flat face in r²SCAN+rVV10 put 7 of 20 like pairs (35%) in the measured order, where the mark was 75% and chance gives 50%. So these energies alone don't tell which oxides an acid etches. No other acid was tested. Split afterwards, 4 of 6 pairs of one valence were right, but only 3 of the other 14. The likely reason is that these energies lack the entropy of the gas that is used up, and so favour a metal that takes more ligands.", "A search with twice the effort and another seed led DFT to a form of one of the changed surfaces over 0.1 eV lower in 11 of 46 repeated cases (by up to 1.33 eV). Those repeats were made without any deeper search. On halides, slabs with 1.5 to 2.1 times the atoms changed 12 cases' energies by 0.076 eV on average (2.1% of their mean size), and by at most 0.22. VASP, on the same structures and where it found the same total moments, changed 26 cases' energies by 0.035 eV on average (1.3% of their mean size), and by at most 0.18. A finer k-mesh changed 24 cases' energies by 0.007 eV on average (0.2% of their mean size), and by at most 0.08.", "With two or more ligands on the atom, one search alone can miss a far lower form. ", "Molecules and crystals passed our check of the changes between like cases, against measured or tabulated enthalpies, which include the vibrations that these energies lack. r²SCAN+rVV10's mean errors, with their shares of the enthalpies' mean size, were 0.17 eV (5%) for 19 sublimations of halides, 0.10 eV (9%) for 13 gaseous dimers and adducts, 0.31 eV (33%) for 9 gas reactions that each exchange two to four F for Cl (half of it from InF₃ alone) and 0.33 eV (35%) for 4 reactions that form gaseous acetylacetonates. In the first two groups its values mostly lie above the enthalpies. On r²SCAN+rVV10's structures the four shares were 4, 8, 50 and 52% in HSE06-D3(BJ); 11, 10, 39 and 46% in rev-vdW-DF2; 43, 42, 41 and 53% in RPBE; 4, 5, 35 and 24% in ωB97M-V.", "Energies are electronic ones, extrapolated to no smearing, with no zero-point, thermal or entropy terms and no spin–orbit coupling. They hold for this slab and coverage, and the slab's size wasn't varied for this case.", "These are differences between minima. No barrier was calculated, nor any decomposition of the ligands, and each gas is the one written molecule, though some would condense or form larger ones."], "values": [{"quantity": "energy to take up the last ligand from its acid", "definition": "[the starting surface] + iPrOH → [the surface with 1 OiPr on its Zr atom and 1 H on its O atoms]", "eV": {"r²SCAN+rVV10": -1.89, "HSE06-D3(BJ)": -1.84, "rev-vdW-DF2": -1.62, "RPBE": -0.41, "ωB97M-V": -2.02}, "agreement": "The 4 methods with dispersion agree on the sign, and span 0.40 eV, or 21% of r²SCAN+rVV10's value. RPBE, without dispersion, has the same sign as r²SCAN+rVV10."}], "notes": ["With 1 OiPr, a ligand is mainly bonded to a neighbouring Zr atom."], "states": {"about": "All of these are r²SCAN+rVV10's, unless a key names another method. An atom's number is its place in the cell, and a bonded neighbour is any atom within about 1.3 times the sum of the covalent radii. A slab's gap and edges are those of the whole thin slab at its k-points, surface states and underside included, so they aren't the material's own. The dipole is the whole cell's, and is positive where its positive end is on top. Numbers differ from state to state. Positions are those of the reacting atom, its ligands and their bonded neighbours, or of the atoms around a vacancy, with the vacuum along +z.", "each": [{"state": "the starting surface", "formula": "Zr₃₆O₇₂", "bonded_neighbours_Å": {"Zr99": "O106 1.98, O75 2.00, O96 2.13, O78 2.26, O105 2.27, O102 2.28"}, "bonds_that_tie_it_to_the_surface_Å": {"Zr99": [1.98, 2.0, 2.13, 2.26, 2.27, 2.28]}, "bader_charges_e": {"Zr99": 2.65}, "gap_eV": {"r²SCAN+rVV10": 4.17, "HSE06-D3(BJ)": 5.26}, "band_edges_from_the_vacuum_eV": {"r²SCAN+rVV10": {"highest_filled": -6.88, "lowest_empty": -2.71}, "HSE06-D3(BJ)": {"highest_filled": -7.57, "lowest_empty": -2.31}}, "dipole_e_Å": 0.0, "positions_Å": "O75 -0.26 2.79 12.31; O78 -3.07 3.64 12.66; O96 0.11 5.24 13.88; Zr99 -1.19 3.55 13.91; O102 -2.42 1.66 14.27; O105 -2.34 5.45 14.36; O106 0.34 2.67 14.81"}, {"state": "the surface with 1 OiPr on its Zr atom and 1 H on its O atoms", "formula": "Zr₃₆C₃H₈O₇₃", "other_starts_relaxed_by_dft_lie_higher_by_eV": [0.03, 0.2, 0.24], "bonded_neighbours_Å": {"Zr99": "O75 2.04, O78 2.10, O96 2.17, O106 2.19, O105 2.19, O102 2.22, O109 2.65", "H120": "O106 0.96"}, "bonds_that_tie_it_to_the_surface_Å": {"Zr99": [2.04, 2.1, 2.17, 2.19, 2.19, 2.22]}, "ligands'_bonds_to_metal_atoms_Å": ["OiPr: O109–Zr84 2.54, O109–Zr89 2.15, O109–Zr99 2.65"], "rise_from_its_starting_place_Å": 0.0, "bader_charges_e": {"Zr99": 2.69, "O109": -1.25, "sum over the ligands": -0.7}, "gap_eV": {"r²SCAN+rVV10": 4.04, "HSE06-D3(BJ)": 5.16}, "band_edges_from_the_vacuum_eV": {"r²SCAN+rVV10": {"highest_filled": -6.29, "lowest_empty": -2.25}, "HSE06-D3(BJ)": {"highest_filled": -7.01, "lowest_empty": -1.85}}, "dipole_e_Å": 0.35, "positions_Å": "O75 -0.24 2.79 12.37; O78 -2.97 3.64 12.60; Zr84 -4.22 5.50 13.44; Zr89 -4.26 2.14 13.46; O96 0.14 5.20 13.89; Zr99 -1.33 3.60 13.90; O102 -2.21 1.58 14.20; O105 -2.26 5.54 14.30; O106 0.36 2.68 14.95; O109 -3.75 3.55 14.99; C110 -3.97 3.40 16.39; C111 -3.12 4.41 17.16; C112 -5.45 3.56 16.72; H113 -3.64 2.38 16.67; H114 -3.25 4.28 18.23; H115 -3.41 5.42 16.88; H116 -2.06 4.28 16.93; H117 -5.79 4.54 16.38; H118 -5.62 3.48 17.80; H119 -6.03 2.77 16.24; H120 0.11 1.92 15.49"}, {"state": "iPrOH", "formula": "C₃H₈O", "bonded_neighbours_Å": {"H1": "O2 0.96"}, "bader_charges_e": {"H1": 0.55, "O2": -1.11}}]}, "run_times": ["r²SCAN+rVV10 relaxation in our DFT code, with the learned potential PET-MAD choosing the steps, 5 runs (108 to 120 atoms): 32 to 128 s each on 16 vCPUs (AMD EPYC, Intel Xeon).", "r²SCAN+rVV10 single point in our DFT code, with a search for lower electronic states, 5 runs (108 to 120 atoms): 66 to 348 s each on 16 vCPUs (AMD EPYC, Intel Xeon, Intel Xeon 6975P-C).", "search for low forms with the learned potential PET-MAD and D3(BJ), 3 runs (111 to 120 atoms): 1,052 to 2,862 s each on 16 vCPUs (AMD EPYC, Intel Xeon).", "search for low forms with the learned potential PET-MAD and D3(BJ), 2 runs (108 to 111 atoms): 1,792 to 2,085 s each on 32 vCPUs (AMD EPYC, Intel Xeon).", "rev-vdW-DF2 single point in our DFT code, with a search for lower electronic states, 2 runs (108 to 120 atoms): 32 to 106 s each on 16 vCPUs (AMD EPYC, AMD EPYC 9755).", "RPBE single point in our DFT code, with a search for lower electronic states, 2 runs (108 to 120 atoms): 24 to 33 s each on 16 vCPUs (AMD EPYC).", "HSE06-D3(BJ) single point in our DFT code, with a search for lower electronic states (108 atoms): 20 s on one H200.", "ωB97M-V single point in our DFT code, with a search for lower electronic states (108 atoms): 36 s on one H200.", "HSE06-D3(BJ) single point in our DFT code, with a search for lower electronic states (120 atoms): 23 s on one H100.", "ωB97M-V single point in our DFT code, with a search for lower electronic states (120 atoms): 56 s on one H100.", "search for a molecule's low forms with the learned potential OrbMol-v2 (12 atoms): 19 s on 8 vCPUs (AMD EPYC).", "r²SCAN+rVV10 relaxation of a molecule in our DFT code, with the learned potential OrbMol-v2 choosing the steps (12 atoms): 18 s on 16 vCPUs (AMD EPYC).", "r²SCAN+rVV10 single point of a molecule in our DFT code, with a search for lower electronic states (12 atoms): 40 s on 8 vCPUs (AMD EPYC).", "rev-vdW-DF2 single point of a molecule in our DFT code, with a search for lower electronic states (12 atoms): 24 s on 8 vCPUs (AMD EPYC).", "RPBE single point of a molecule in our DFT code, with a search for lower electronic states (12 atoms): 14 s on 8 vCPUs (AMD EPYC).", "HSE06-D3(BJ) single point of a molecule in our DFT code, with a search for lower electronic states (12 atoms): 32 s on 8 vCPUs (AMD EPYC).", "a run of our DFT code that needed more memory (12 atoms): 41 s on 8 vCPUs (AMD EPYC).", "ωB97M-V single point of a molecule in our DFT code, with a search for lower electronic states (12 atoms): 16 s on one H200."]}